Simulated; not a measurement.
{"formula": "BaSr2In6O12", "space_group": "P-6", "property": "spin–orbit splittings at the band edges", "method": {"name": "r²SCAN with spin–orbit coupling", "program": "dft", "known_error": "In our tests on 11 semiconductors with no atom heavier than tellurium, r²SCAN's split-off energies were typically 5% under the measured ones (in Carrier and Wei, arXiv:cond-mat/0403409), while its gaps are usually too narrow, and its spin splittings have had only one test against measurement (Sakano et al., arXiv:1205.3005)."}, "notes": ["The bands, and so the gap, were made self-consistent with spin–orbit coupling, with no atom moved.", "Coordinates of k are in the reciprocal axes of the conventional cell.", "The remaining notes are on the crystal's structure and ground state.", "The gap in r²SCAN is typically 20 to 30% too narrow, by our tests."], "values": {"r²SCAN_gap_without_the_coupling_eV": 2.59, "r²SCAN_gap_with_the_coupling_eV": 2.59, "valence_top_at": "near k = (0.5, 0, 0.25)", "conduction_bottom_at": "Γ", "valence_spin_splitting_meV": 3, "conduction_spin_splitting_meV": 0, "conduction_spin_splitting_coefficient_α_eV_Å": "under 0.05"}, "structure": {"cell": {"a": 9.996, "c": 3.313}, "sites": [["Ba", "1a", 0, 0, 0], ["Sr", "1c", "1/3", "2/3", 0], ["Sr", "1f", "2/3", "1/3", 0.5], ["In", "3j", 0.0016, 0.3506, 0], ["In", "3k", 0.3494, 0.3487, 0.5], ["O", "3j", 0.115, 0.8035, 0], ["O", "3j", 0.5223, 0.3969, 0], ["O", "3k", 0.1215, 0.52, 0.5], ["O", "3k", 0.2873, 0.104, 0.5]], "relaxed_in": "r²SCAN", "starting_structure": "a calculated one from the Materials Project"}, "ground_state": {"method": "r²SCAN", "program": "dft", "energy_above_hull_meV_per_atom": 18, "magnetic_order": "none"}, "notes_on_the_results": {"notes": ["Without the coupling, neither edge is a threefold level that lies clear of the other bands, so no split-off energy is given.", "Spins at the valence edge: the band's two branches lie 3.4 meV apart. The edge is a valley away from the k-points at which time reversal makes them meet, so it has no linear coefficient.", "Spins at the conduction edge: the band's two branches lie within 1 meV of each other. Near Γ they have no splitting that is linear in k, or one with a coefficient under 0.05 eV Å.", "The remaining notes are on the crystal's structure and ground state.", "The crystal's relaxation began in space group P3 with 21 atoms in the primitive cell, and ended within 0.03 Å of the higher symmetry of space group P-6."]}, "run_times": {"this_property": ["r²SCAN+SOC single point with band energies (21 atoms, 45 k-points, with a search for the band edges over many further k-points): 80 s on 16 vCPUs (AMD EPYC)."]}}